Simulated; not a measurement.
{"formula": "SrPbO3", "space_group": "Pnma", "property": "Seebeck coefficient against doping and temperature", "of": {"carriers": "electrons"}, "method": {"name": "Boltzmann equation at a constant relaxation time, on HSE06's bands with spin–orbit coupling, as our own script fitted them to its levels and r²SCAN's", "program": "The DFT code and BoltzTraP2 26.3.1", "known_error": "In our tests on 16 doped crystals with gaps under 1 eV in r²SCAN, it missed 66 measured coefficients by 20 μV/K in the median, and nine in ten by under 70."}, "notes": ["BoltzTraP2 interpolated the bands from 199 k-points that symmetry leaves distinct, and misses further points near the edges by about 3 meV.", "Each mass is that of one parabolic band with as many electrons and the same conductivity or Seebeck coefficient.", "The values without an axis are for grains of all orientations side by side.", "While one sign of carrier conducts, the coefficient depends on how the relaxation time changes with energy, and not on its length. The second set of values has scattering in proportion to the density of states, which in doped crystals missed measurements by more, nearly always falling short, and sometimes had the wrong sign.", "The highest power factor is sought among the dopings of 10¹⁷ to 10²¹ per cm³ that give the coefficient the carriers' own sign, and leave the Fermi level within 0.5 eV of the gap.", "Doping only moves the Fermi level in the static crystal's bands, which is crude at 10²¹ per cm³. Phonon drag and polarons are left out, and whether the crystal can be so doped or so heated isn't calculated."], "caution": "Some of these results are doubtful; see the notes after them.", "values": {"net_doping_per_cm3": [1e+18, 1e+19, 1e+20, 1e+21], "seebeck_coefficient_microvolt_per_K": {"300 K": [-390, -200, -62, null], "600 K": [-480, -285, -115, null], "900 K": [-534, -338, -157, null]}, "seebeck_coefficient_with_scattering_by_density_of_states_microvolt_per_K": {"300 K": [-342, -159, -40, null], "600 K": [-432, -239, -81, null], "900 K": [-485, -290, -117, null]}, "seebeck_coefficient_by_axis_microvolt_per_K": {"a": {"300 K": [-390, -200, -61, null], "600 K": [-479, -284, -114, null], "900 K": [-532, -336, -155, null]}, "b": {"300 K": [-390, -200, -62, null], "600 K": [-480, -285, -115, null], "900 K": [-533, -337, -156, null]}, "c": {"300 K": [-392, -202, -64, null], "600 K": [-483, -288, -118, null], "900 K": [-537, -341, -159, null]}}, "conductivity_over_relaxation_time_1e18_per_ohm_m_s": {"300 K": [0.063, 0.62, 6.0, null], "600 K": [0.061, 0.61, 5.9, null], "900 K": [0.06, 0.6, 5.8, null]}, "conductivity_over_relaxation_time_by_axis_1e18_per_ohm_m_s": {"a": {"300 K": [0.076, 0.75, 7.1, null], "600 K": [0.073, 0.73, 7.0, null], "900 K": [0.071, 0.71, 6.9, null]}, "b": {"300 K": [0.061, 0.6, 5.7, null], "600 K": [0.059, 0.59, 5.7, null], "900 K": [0.058, 0.58, 5.6, null]}, "c": {"300 K": [0.052, 0.51, 5.0, null], "600 K": [0.051, 0.51, 5.0, null], "900 K": [0.051, 0.51, 5.0, null]}}, "undoped_seebeck_coefficient_microvolt_per_K": {"900 K": -310}, "undoped_seebeck_coefficient_with_scattering_by_density_of_states_microvolt_per_K": {"900 K": -761}, "undoped_seebeck_coefficient_by_axis_microvolt_per_K": {"a": {"900 K": -309}, "b": {"900 K": -340}, "c": {"900 K": -280}}, "undoped_conductivity_over_relaxation_time_1e18_per_ohm_m_s": {"900 K": 0.0023}, "undoped_conductivity_over_relaxation_time_by_axis_1e18_per_ohm_m_s": {"a": {"900 K": 0.0027}, "b": {"900 K": 0.0021}, "c": {"900 K": 0.002}}, "undoped_carriers_of_each_sign_per_cm3": {"900 K": 2.7e+16}, "fermi_level_above_the_conduction_band_bottom_eV": {"300 K": [-0.05, 0.02, 0.17, null], "600 K": [-0.16, -0.03, 0.15, null], "900 K": [-0.29, -0.1, 0.13, null]}, "conductivity_mass_in_electron_masses": {"300 K": [0.45, 0.45, 0.47, null], "600 K": [0.46, 0.46, 0.48, null], "900 K": [0.47, 0.47, 0.48, null]}, "seebeck_mass_in_electron_masses": {"300 K": [0.45, 0.45, 0.46, null], "600 K": [0.45, 0.45, 0.46, null], "900 K": [0.46, 0.46, 0.47, null]}, "highest_power_factor_over_relaxation_time_1e10_W_per_m_K2_s": {"300 K": 2.8, "600 K": 7.9, "900 K": 15}, "doping_at_that_power_factor_per_cm3": {"300 K": 3e+19, "600 K": 8e+19, "900 K": 2e+20}, "seebeck_coefficient_at_that_power_factor_microvolt_per_K": {"300 K": -132, "600 K": -127, "900 K": -129}, "gap_of_these_bands_eV": 1.36}, "structure": {"cell": {"a": 6.013, "b": 8.355, "c": 5.876}, "sites": [["Sr", "4c", 0.0491, 0.25, 0.4875], ["Pb", "4a", 0, 0, 0], ["O", "4c", 0.4639, 0.25, 0.597], ["O", "8d", 0.2045, 0.5511, 0.7016]], "relaxed_in": "r²SCAN", "starting_structure": "a measured one from the Crystallography Open Database"}, "ground_state": {"method": "r²SCAN", "program": "dft", "energy_above_hull_meV_per_atom": 0, "magnetic_order": "none"}, "notes_on_the_results": {"notes": ["The bands are r²SCAN's, corrected by a fit to HSE06's own levels at 50 k-points. Near the edges the fit misses a point that is left out of it by about 16 meV, on average.", "The bands have a gap of 1.36 eV, against a gap of 0.99 eV in r²SCAN with spin–orbit coupling.", "Within 0.3 eV of their bottom, the conduction bands have minima at Γ (one valley). Near the valence band's top the fit misses one of HSE06's own levels by 44 meV.", "The undoped values hang on the gap, and the coefficient above all on the assumption that electrons and holes have the same relaxation time. At 900 K they hold only for a perfect crystal, since a real one's defects can outnumber so few carriers. At 300 and 600 K the gap is too wide for the sums to give them.", "A null Seebeck coefficient at one doping is where the Fermi level would lie over 0.5 eV beyond the gap, which wasn't calculated.", "The remaining notes are on the crystal's structure and ground state.", "Learned potentials relaxed some other structures of this formula and put them higher, and DFT didn't calculate them, so one may still be lower.", "At its size, the gap in r²SCAN is typically 20 to 40% too narrow, by our tests, and can be under half the real one."]}, "run_times": {"this_property": ["r²SCAN+SOC single point with band energies, 7 runs (20 atoms, 36 k-points): from 15 s (bands at 4 k-points) to 79 s (bands at 55 k-points) on 16 vCPUs (Intel Xeon), summing to 5.0 min.", "Gaussian-process model of a hybrid's correction to the bands, 4 runs: 1 to 2 s each on 4 vCPUs (AMD EPYC), summing to 6 s.", "HSE06+SOC single point with band energies, 4 runs (20 atoms, 18 k-points, light settings): from 78 s (bands at 9 k-points) to 3.1 min (bands at 12 k-points) on 32 vCPUs (Intel Xeon), summing to 7.8 min.", "BoltzTraP2, band interpolation and Boltzmann transport (20 atoms, 16 bands, 199 irreducible k-points): 3 s on 4 vCPUs (AMD EPYC).", "BoltzTraP2, band interpolation and search for valleys (20 atoms, 16 bands, 199 irreducible k-points): 2 s on 4 vCPUs (AMD EPYC).", "Together these used 5.5 vCPU-hours."]}}